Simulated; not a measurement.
{"formula": "ScAg8Zn2", "space_group": "C2/m", "property": "electric field gradients and quadrupole couplings", "method": {"name": "r²SCAN", "program": "dft", "known_error": "In our tests on 74 crystals, 83 quadrupole couplings of various elements lay typically 10% from the measured ones, and within 25% four times in five, though small ones can be far off."}, "notes": ["The gradients are for atoms at rest. Vzz is the tensor's principal value of largest size. A coupling is the size of eQVzz/h, for the isotope's tabulated quadrupole moment Q (Stone, IAEA, INDC(NDS)-0833, 2021). A site's number counts its element's sites in the structure's order."], "caution": "Some of these results are doubtful; see the notes after them.", "values": {"sites": {"Sc": {"Vzz_1e21_V_per_m2": 0.84, "asymmetry": 0.77, "Vzz_axis": "at 67° to its shortest bond (to Ag)", "isotope": "45Sc", "quadrupole_coupling_size_MHz": 4.45, "highest_NQR_line_MHz": 0.893}, "Ag1": {"Vzz_1e21_V_per_m2": 2.67, "asymmetry": 0.45}, "Ag2": {"Vzz_1e21_V_per_m2": 3.17, "asymmetry": 0.08}, "Ag3": {"Vzz_1e21_V_per_m2": -4.39, "asymmetry": 0.51}, "Ag4": {"Vzz_1e21_V_per_m2": -1.92, "asymmetry": 0.35}, "Zn": {"Vzz_1e21_V_per_m2": -1.24, "asymmetry": 0.62, "isotope": "67Zn", "quadrupole_coupling_size_MHz": 3.67, "highest_NQR_line_MHz": 1.03}}}, "structure": {"cell": {"a": 14.409, "b": 4.125, "c": 6.626, "beta": 108.95}, "sites": [["Sc", "2a", 0, 0, 0], ["Ag", "4i", 0.0993, 0, 0.4669], ["Ag", "4i", 0.1832, 0, 0.9196], ["Ag", "4i", 0.3562, 0, 0.7927], ["Ag", "4i", 0.4531, 0, 0.2715], ["Zn", "4i", 0.2738, 0, 0.3542]], "relaxed_in": "r²SCAN", "starting_structure": "a calculated one from the Alexandria database"}, "ground_state": {"method": "r²SCAN", "program": "dft", "energy_above_hull_meV_per_atom": 40, "magnetic_order": "none"}, "notes_on_the_results": {"notes": ["At Sc, a coarser mesh of k-points changes the gradient by 6%.", "At Ag1, Ag2, Ag3, Ag4 and Zn, a coarser mesh of k-points may change the gradient by up to a quarter, or by 0.04 × 10²¹ V/m² where it is small."]}, "run_times": {"this_property": ["r²SCAN single point with electric field gradients, 2 runs (11 atoms): 15 s (512 k-points) and 54 s (1,024 k-points) on 16 vCPUs (Intel Xeon)."]}}